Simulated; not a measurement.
{"formula": "Ag8InSn2", "space_group": "C2/m", "property": "Bader charges", "method": {"name": "r²SCAN, with Bader's analysis of the density", "program": "our DFT code", "known_error": "In our tests on over 100 crystals, our DFT code's and VASP's mean charges of an element differed by 0.01 e in the median, and by about 0.3 e at most, in perchlorates, where our DFT code's match a calculation with all the electrons."}, "notes": ["A Bader charge is not an oxidation state: in a salt it's usually smaller, and in an alloy it also counts how the atoms share the space.", "Our own script averages the atoms' charges, and gives any maximum of the density on a bond between two like atoms of a non-metal or metalloid to those atoms.", "Electrons between the atoms, as in an electride, count as an atom's unless the density has a maximum there.", "The values leave out spin–orbit coupling.", "The remaining notes are on the crystal's structure and ground state.", "r²SCAN puts grey tin, the reference for Sn, about 0.1 eV per atom too far below white tin, the metal (against the real difference in Mehl et al., arXiv:2010.07168). So a metal's formation energy can be about 0.1 eV too high for each Sn atom, as our fit to measured intermetallics also finds, with a wide scatter. That changes its energy above the hull only where elemental Sn is a competing phase."], "structure": {"cell": {"a": 7.131, "b": 13.06, "c": 5.214, "beta": 113.8}, "sites": [["Ag", "4g", 0, 0.2226, 0], ["Ag", "4i", 0.4257, 0, 0.2143], ["Ag", "8j", 0.2089, 0.1113, 0.7066], ["In", "2a", 0, 0, 0], ["Sn", "4h", 0, 0.3028, 0.5]], "relaxed_in": "r²SCAN", "starting_structure": "a calculated one from the Alexandria database"}, "values": {"mean_charges_e": {"Ag": -0.12, "In": 0.41, "Sn": 0.26}, "mean_basin_volumes_Å3": {"Ag": 19.6, "In": 20.9, "Sn": 22.3}}, "ground_state": {"method": "r²SCAN", "program": "our DFT code", "energy_above_hull_meV_per_atom": 118, "magnetic_order": "none"}, "run_times": {"this_property": ["Our DFT code, r²SCAN single point with Bader charges (11 atoms, 420 k-points): 24 s on 16 vCPUs (Intel Xeon)."]}}